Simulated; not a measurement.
{"material": "amorphous Ta₀.₈Dy₀.₂O₁.₉₇N₀.₂₂ on 4H-SiC", "family": "amorphous insulators on GaN and silicon carbide", "design": {"channel": "4H-SiC", "host": "Ta", "guest": "Dy", "share": 0.2, "nitrogen": 0.1}, "what": "one cell of amorphous Ta₀.₈Dy₀.₂O₁.₉₇N₀.₂₂", "formula": "Dy6Ta25N7O61", "method": "Quenched from the melt with the learned potential PET-MAD, which also gave the vibrations, and relaxed with its cell in r²SCAN (our DFT code). The gap with vibrations is from one snapshot, so its difference from the gap at rest is noisy. A gap is at Γ. It passes over one filled level for every 20 anions, and up to as many empty ones that are spread over fewer than ten atoms. The optical permittivity is from r²SCAN in VASP.", "check_against_measurements": {"summary": "Barriers for holes were compared with 18 photoemission values from three groups, mostly of simple oxides on GaN. A change of insulator within one group's values was 0.63 eV off, against 1.03 eV for predicting no change, but among the metal oxides alone it was hardly better than predicting no change. Barriers for electrons failed the same check (1.6 eV off, no better than no change), and oxynitrides, the interface's own dipole and the other properties are unchecked.", "properties": {"barrier for holes": {"bar": "missed, with an error in a change of 0.63 eV, where 0.5 was allowed and predicting no change gives 1.03", "least_change_taken_as_resolved": "0.65 eV"}}, "failed": {"barrier for electrons": "an error in a change of 1.63 eV, against a bar of 0.50 and 1.60 for predicting no change"}}, "known_limit": "Against 12 measured cases on GaN and SiC, ten of this method's conduction edges were within about 0.8 eV, as often high as low. MgO's was about 3 eV too low, and that of an oxide of Al and Ti 1.5 eV too high. So a change in the barrier for electrons between insulators was no better than predicting none. Where our DFT code holds a lanthanide's 4f shell in the core, it uses pslibrary's PAW files with an added f projector. That projector was set by agreement with VASP, so a repeat in VASP isn't wholly independent.", "caveats": ["The learned potential treated Dy as Y. DFT has Dy with its 4f shell in the core, so the edges leave out any 4f levels.", "By our own rule, a cell is partly crystallised if its cations' strongest Bragg peak is over half a perfect crystal's. Glassy ones have 0.15 to 0.4 of it, and some lie between.", "The hybrid's gaps of these glasses can miss those of real films by about 2 eV either way. Silica's is 9.9 eV against a measured 8.9 (Afanas'ev and Stesmans, 2000), and MgO's barriers on GaN are 2.3 eV for holes and 0.1 for electrons, against a measured 1.2 and 2.8 (Supardan and colleagues, 2019)."], "quench_ps": 13.8, "partly_crystallised": false, "density_g_cm3": 7.46, "optical_permittivity_zz": 4.281, "gap_ev": {"r2scan": 3.607, "hse06": 4.512, "dielectric_dependent_pbe0": 5.134, "dielectric_dependent_pbe0_with_vibrations": 4.972}, "cations": {"Dy": {"anions_around": 6.333, "median_bond_angstrom": 2.31}, "Ta": {"anions_around": 5.56, "median_bond_angstrom": 1.981}}, "largest_force_left_ev_angstrom": 0.067, "structure_from_learned_potential": {"lattice_angstrom": [[11.416, 0.0, 0.0], [0.0, 11.416, 0.0], [0.0, 0.0, 11.416]], "sites_fractional": [["Dy", 0.2862, 0.8747, 0.3428], ["O", 0.1529, 0.252, 0.0737], ["N", 0.5995, 0.2903, 0.0255], ["O", 0.2905, 0.7092, 0.2117], ["Ta", 0.5632, 0.4565, 0.0638], ["Ta", 0.793, 0.8322, 0.623], ["Ta", 0.5859, 0.9666, 0.4757], ["Ta", 0.4225, 0.7436, 0.59], ["O", 0.0634, 0.5712, 0.6834], ["O", 0.3101, 0.6479, 0.6788], ["O", 0.6147, 0.8377, 0.1343], ["Ta", 0.7584, 0.7853, 0.0853], ["O", 0.4396, 0.7877, 0.9848], ["O", 0.7662, 0.4137, 0.7698], ["O", 0.3951, 0.2973, 0.4179], ["Ta", 0.52, 0.9807, 0.1574], ["Ta", 0.2251, 0.2989, 0.4373], ["N", 0.8397, 0.2861, 0.1625], ["Dy", 0.1196, 0.7182, 0.5719], ["O", 0.8518, 0.7427, 0.2171], ["O", 0.7394, 0.6668, 0.978], ["O", 0.7614, 0.9691, 0.5172], ["O", 0.3693, 0.252, 0.9595], ["O", 0.8349, 0.5294, 0.5629], ["O", 0.5948, 0.8375, 0.5863], ["Dy", 0.3652, 0.5698, 0.3331], ["O", 0.3614, 0.914, 0.1637], ["O", 0.7429, 0.6817, 0.7007], ["Ta", 0.465, 0.9134, 0.8703], ["Ta", 0.8535, 0.0335, 0.88], ["Dy", 0.3432, 0.0439, 0.6248], ["O", 0.5082, 0.6371, 0.48], ["O", 0.6735, 0.0722, 0.1653], ["O", 0.9245, 0.076, 0.3366], ["Ta", 0.29, 0.782, 0.059], ["Ta", 0.7823, 0.3927, 0.2774], ["O", 0.3233, 0.4285, 0.8246], ["Ta", 0.6417, 0.6774, 0.836], ["O", 0.8289, 0.2927, 0.4076], ["N", 0.71, 0.542, 0.3624], ["Ta", 0.7383, 0.1874, 0.0727], ["O", 0.8044, 0.9317, 0.7567], ["O", 0.8221, 0.9001, 0.9999], ["O", 0.4969, 0.108, 0.5167], ["O", 0.7102, 0.1254, 0.9045], ["Ta", 0.8713, 0.6452, 0.3515], ["Ta", 0.2096, 0.3243, 0.9413], ["O", 0.1683, 0.0364, 0.7158], ["O", 0.6677, 0.113, 0.3959], ["N", 0.5329, 0.5516, 0.92], ["O", 0.2289, 0.4563, 0.396], ["O", 0.617, 0.3249, 0.2994], ["Ta", 0.9142, 0.5048, 0.7067], ["O", 0.1333, 0.0107, 0.261], ["O", 0.1483, 0.2321, 0.8256], ["Ta", 0.0497, 0.2069, 0.6873], ["Ta", 0.6702, 0.3239, 0.6802], ["O", 0.9453, 0.805, 0.6101], ["O", 0.9093, 0.5803, 0.8495], ["O", 0.6123, 0.4287, 0.5693], ["O", 0.6999, 0.4884, 0.1386], ["N", 0.987, 0.1214, 0.5489], ["O", 0.9143, 0.4988, 0.2836], ["O", 0.288, 0.6428, 0.9386], ["O", 0.0149, 0.9711, 0.9062], ["O", 0.4604, 0.1195, 0.2482], ["Ta", 0.1515, 0.9274, 0.8388], ["O", 0.9291, 0.1425, 0.7841], ["Ta", 0.526, 0.209, 0.3649], ["Dy", 0.0865, 0.6338, 0.885], ["O", 0.5456, 0.2773, 0.7725], ["Ta", 0.673, 0.5822, 0.5097], ["N", 0.5071, 0.0324, 0.9997], ["Ta", 0.5077, 0.1868, 0.9139], ["O", 0.5156, 0.644, 0.7149], ["O", 0.0123, 0.6752, 0.4159], ["O", 0.4468, 0.4874, 0.1737], ["Ta", 0.8354, 0.1373, 0.4667], ["O", 0.4058, 0.9027, 0.5034], ["O", 0.386, 0.8632, 0.722], ["Ta", 0.0912, 0.0502, 0.4156], ["O", 0.1833, 0.2824, 0.5934], ["O", 0.1245, 0.4602, 0.9493], ["O", 0.5493, 0.9133, 0.3304], ["N", 0.6091, 0.8341, 0.8455], ["O", 0.2467, 0.1057, 0.461], ["O", 0.9749, 0.3496, 0.6871], ["O", 0.8907, 0.1128, 0.0318], ["Dy", 0.0184, 0.1681, 0.1728], ["O", 0.1333, 0.7851, 0.0107], ["O", 0.7678, 0.7296, 0.4706], ["Ta", 0.3856, 0.5731, 0.8245], ["O", 0.1055, 0.2357, 0.3439], ["O", 0.299, 0.7155, 0.465], ["O", 0.135, 0.9008, 0.4704], ["O", 0.2872, 0.9323, 0.9351], ["O", 0.1312, 0.7874, 0.763], ["O", 0.7475, 0.1995, 0.6112], ["O", 0.4535, 0.071, 0.7865]]}, "structure_after_r2scan": {"lattice_angstrom": [[11.492, 0.113, -0.186], [0.113, 11.234, 0.264], [-0.186, 0.264, 11.343]], "sites_fractional": [["Dy", 0.2736, 0.8739, 0.3348], ["O", 0.1573, 0.233, 0.0795], ["N", 0.5957, 0.2847, 0.0229], ["O", 0.2898, 0.7091, 0.211], ["Ta", 0.5567, 0.4486, 0.0684], ["Ta", 0.7929, 0.827, 0.6266], ["Ta", 0.5829, 0.9694, 0.4756], ["Ta", 0.4237, 0.7412, 0.5832], ["O", 0.0624, 0.5716, 0.6926], ["O", 0.3093, 0.648, 0.6753], ["O", 0.6163, 0.8293, 0.1393], ["Ta", 0.7583, 0.7768, 0.0898], ["O", 0.4499, 0.7827, 0.9884], ["O", 0.7654, 0.4231, 0.7687], ["O", 0.3827, 0.3131, 0.4008], ["Ta", 0.5263, 0.9775, 0.1592], ["Ta", 0.2133, 0.3093, 0.4335], ["N", 0.8346, 0.2842, 0.1654], ["Dy", 0.1275, 0.7183, 0.5772], ["O", 0.8516, 0.7327, 0.225], ["O", 0.7438, 0.6594, 0.9808], ["O", 0.7577, 0.9695, 0.5223], ["O", 0.37, 0.2396, 0.9584], ["O", 0.8534, 0.5446, 0.5378], ["O", 0.5959, 0.8296, 0.5852], ["Dy", 0.3628, 0.5612, 0.3304], ["O", 0.3683, 0.9131, 0.1637], ["O", 0.7554, 0.6624, 0.6985], ["Ta", 0.472, 0.9074, 0.8669], ["Ta", 0.8532, 0.0331, 0.88], ["Dy", 0.3374, 0.0365, 0.6211], ["O", 0.5027, 0.6371, 0.4693], ["O", 0.6769, 0.0667, 0.1693], ["O", 0.9223, 0.0743, 0.3468], ["Ta", 0.3, 0.7807, 0.0542], ["Ta", 0.7785, 0.3973, 0.2747], ["O", 0.321, 0.4295, 0.8298], ["Ta", 0.6503, 0.6598, 0.8354], ["O", 0.8193, 0.2936, 0.4113], ["N", 0.7019, 0.5459, 0.353], ["Ta", 0.7393, 0.1846, 0.0731], ["O", 0.8122, 0.9257, 0.7593], ["O", 0.818, 0.8984, 0.004], ["O", 0.4867, 0.1105, 0.5113], ["O", 0.7105, 0.1307, 0.8987], ["Ta", 0.8829, 0.639, 0.3716], ["Ta", 0.2136, 0.3196, 0.9535], ["O", 0.1687, 0.0492, 0.726], ["O", 0.6593, 0.1206, 0.401], ["N", 0.5362, 0.5465, 0.9209], ["O", 0.2118, 0.4698, 0.3887], ["O", 0.6098, 0.3293, 0.2908], ["Ta", 0.9066, 0.5204, 0.7047], ["O", 0.1269, 0.0066, 0.2735], ["O", 0.1372, 0.2515, 0.8308], ["Ta", 0.0457, 0.2181, 0.6899], ["Ta", 0.6753, 0.3225, 0.6831], ["O", 0.9429, 0.7964, 0.6085], ["O", 0.9162, 0.5786, 0.8555], ["O", 0.625, 0.4295, 0.5626], ["O", 0.6948, 0.4906, 0.1348], ["N", 0.9857, 0.1249, 0.5548], ["O", 0.9135, 0.4936, 0.2967], ["O", 0.2956, 0.646, 0.935], ["O", 0.0148, 0.9723, 0.9123], ["O", 0.4617, 0.122, 0.2412], ["Ta", 0.1495, 0.9273, 0.845], ["O", 0.9277, 0.1473, 0.7852], ["Ta", 0.5151, 0.2165, 0.3587], ["Dy", 0.0918, 0.6297, 0.8872], ["O", 0.5441, 0.283, 0.766], ["Ta", 0.6688, 0.59, 0.4959], ["N", 0.5185, 0.0229, 0.9927], ["Ta", 0.5093, 0.1828, 0.907], ["O", 0.5185, 0.6334, 0.7095], ["O", 0.0271, 0.6862, 0.4125], ["O", 0.4363, 0.4846, 0.1677], ["Ta", 0.8301, 0.1356, 0.4719], ["O", 0.4067, 0.9026, 0.4913], ["O", 0.3905, 0.8577, 0.7156], ["Ta", 0.0887, 0.057, 0.4288], ["O", 0.1713, 0.2969, 0.5901], ["O", 0.1439, 0.464, 0.9783], ["O", 0.5632, 0.9127, 0.3309], ["N", 0.6111, 0.8189, 0.8359], ["O", 0.2424, 0.121, 0.4638], ["O", 0.9619, 0.3601, 0.6807], ["O", 0.8897, 0.1125, 0.0331], ["Dy", 0.0148, 0.1619, 0.1756], ["O", 0.1421, 0.7898, 0.0014], ["O", 0.7641, 0.7369, 0.4652], ["Ta", 0.3867, 0.5724, 0.8222], ["O", 0.0938, 0.2421, 0.3427], ["O", 0.2959, 0.7145, 0.4622], ["O", 0.1504, 0.9113, 0.4957], ["O", 0.2963, 0.9304, 0.93], ["O", 0.1312, 0.793, 0.7613], ["O", 0.7489, 0.1948, 0.6174], ["O", 0.4538, 0.0689, 0.7791]]}, "run_times": ["r²SCAN and HSE06 on the channel's crystal in our DFT code (8 atoms): 8 s on 16 vCPUs (Intel Xeon).", "melt, quench and vibrations of the glass with PET-MAD, 6 runs (99 atoms): 1,376 to 2,006 s each on 4 vCPUs (AMD EPYC).", "r²SCAN relaxation of the glass in our DFT code, 6 runs (99 atoms): 185 to 943 s each on 16 vCPUs (Intel Xeon).", "levels of the glass in our DFT code, once with HSE06 and twice with dielectric-dependent PBE0, 6 runs (99 atoms): 320 to 649 s each on 16 vCPUs (Intel Xeon).", "melt and quench of the insulator on the channel with PET-MAD, 10 runs (275 atoms): 1,006 to 1,798 s each on 16 vCPUs (AMD EPYC).", "r²SCAN relaxation of the stack in our DFT code, 10 runs (371 atoms): 267 to 948 s each on 16 vCPUs (AMD EPYC, Intel Xeon)."]}